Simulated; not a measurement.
{"formula": "Ni4Ge3Si", "space_group": "P2_1/m", "property": "plasma frequency and Fermi velocity", "method": {"name": "r²SCAN", "program": "The DFT code and BoltzTraP2 26.3.1", "known_error": "In our tests on 28 metals, its plasma frequencies missed the measured ones by 13% in the median and were mostly too high, most of all in the magnets Fe and FeSn, at 1.7 and 2.6 times the measured."}, "notes": ["BoltzTraP2 interpolated the bands from 703 irreducible k-points. The sums over the Fermi surface are at 300 K, without spin–orbit coupling. The plasma frequency is Drude's, unscreened. All electrons are taken to have one mean free path λ, which isn't calculated. Correlations that make electrons heavier are left out."], "values": {"plasma_frequency_eV": 5.08, "rms_fermi_velocity_1e5_m_per_s": 6.91, "resistivity_times_mean_free_path_1e-16_ohm_m2": 13.7, "lowest_plasma_frequency_eV": 4.63, "highest_plasma_frequency_eV": 5.32, "resistivity_times_mean_free_path_along_best_axis_1e-16_ohm_m2": 11.4, "resistivity_times_mean_free_path_along_worst_axis_1e-16_ohm_m2": 17.7}, "structure": {"cell": {"a": 5.28, "b": 3.406, "c": 11.514, "beta": 90.03}, "sites": [["Ni", "2e", 0.001, 0.25, 0.0984], ["Ni", "2e", 0.482, 0.25, 0.1567], ["Ni", "2e", 0.502, 0.25, 0.6577], ["Ni", "2e", 0.9933, 0.25, 0.5986], ["Ge", "2e", 0.3103, 0.25, 0.4579], ["Ge", "2e", 0.3122, 0.25, 0.9554], ["Ge", "2e", 0.8114, 0.25, 0.2903], ["Si", "2e", 0.8144, 0.25, 0.7921]], "relaxed_in": "r²SCAN", "starting_structure": "an ordered model of a disordered alloy, made by putting other elements into a structure from the Materials Project or the Crystallography Open Database and relaxing it with the learned potential PET-OMat"}, "ground_state": {"method": "r²SCAN", "program": "dft", "energy_above_hull_meV_per_atom": 21, "magnetic_order": "none"}, "notes_on_the_results": {"notes": ["The plasma frequency is 5.32 eV at 2° from a, 5.26 along b and 4.63 at 2° from the normal to the ab plane, with a root mean square of 5.08.", "The resistivity times λ is 11.4 × 10⁻¹⁶ Ω m² at 2° from a, 13.4 along b and 17.7 at 2° from the normal to the ab plane, with a harmonic mean of 13.7."]}, "run_times": {"this_property": ["r²SCAN single point with band energies, 5 runs (16 atoms, 216 k-points): from 13 s (bands at 104 k-points) to 37 s (bands at 703 k-points) on 16 vCPUs, summing to 2.1 min.", "BoltzTraP2, band interpolation and Boltzmann transport, 3 runs (16 atoms, 8 bands): from 6 s (104 irreducible k-points) to 11 s (703 irreducible k-points) on 4 vCPUs (AMD EPYC), summing to 25 s.", "Together these used 35 vCPU-minutes."]}}